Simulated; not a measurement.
{"material": "amorphous SiO₂/largely crystalline HfO₂ with an oxide layer of 50% Mo and 50% Ta", "family": "dipole layers between amorphous silica and largely crystalline hafnia", "design": {"dopant": "Mo", "codopant": "Ta", "share": 50}, "added_cations_1e14_per_cm2": {"Mo": 3.63, "Ta": 3.63}, "method": "Learned potentials made this structure. NEP89 quenched the two films, and PET-MAD relaxed them, and then, with every mass set to 25 u, melted the middle of the stack at 5000 K, held it at 3200 K for 4.5 ps, cooled it to 1400 K in 9 ps and then to 100 K, and relaxed it. r²SCAN at 500 eV (PAW, Γ point, dipole correction) then relaxed it for up to 12 steps, towards 0.12 eV/Å. Atoms tagged 0 stayed where the potentials put them, and those tagged 2 moved as one body. The undoped stacks' and crystalline oxides' values were calculated beforehand in the DFT code, with the same PAW files. A threshold shift is the vacuum step of a blank, which is the same stack with a layer of HfO₂, less this stack's.", "check_against_measurements": "This method missed its check: for six elements, differences between mean shifts were 0.32 V off, where 0.25 was allowed and predicting no change gives 0.44. That supports a large change's direction, and not its size. The other quantities are unchecked. No measured shift was compared for Mo.", "limits": "There is no silicon channel, gate metal or fixed charge, and the layer was put at the interface by hand. The potentials have no explicit long-range electrostatics. PET-MAD's energies favour large dipoles more than r²SCAN's do, so it probably exaggerates differences between layers. The slab's free faces can set its gap. The melt's height is fixed by an assumed volume for each oxide, which the added thickness mostly repeats.", "note": "This is one small glass. Its step scatters from glass to glass by 0.6 to 1.2 V, depending on the layer, so only the mean of many is a prediction. A state's shares are as the DFT code divides it among the atoms, and another division would give other shares.", "zero_of_the_shifts": "The blank only adds HfO₂ to HfO₂, which should shift nothing, yet its vacuum step lies 0.26 ± 0.05 V from that of the stack with no layer, for an unknown cause. So the zero of these shifts is unsure by about that much, and those from the blank were mostly more negative than the measured ones.", "threshold_shift_of_all_cells_V": {"mean": -0.344, "standard_error": 0.074, "cells": 125, "mean_from_the_stack_with_no_layer": -0.078}, "r2SCAN": {"vacuum_step_hafnia_less_silica_eV": -0.845, "slab_gap_eV": 2.216, "highest_filled_state_shares": {"O": 0.96, "Si": 0.0, "Hf": 0.04, "Ta": 0.0, "Mo": 0.0}, "lowest_empty_state_shares": {"O": 0.38, "Si": 0.0, "Hf": 0.04, "Ta": 0.01, "Mo": 0.57}, "threshold_shift_V": -0.385, "largest_force_left_eV_per_angstrom": 0.545, "dopants": {"Mo": {"effective_coordination_number": 3.78, "oxygen_bond_angstrom": 1.775, "share_of_its_oxygens_on_Si": 0.07, "share_of_its_oxygens_on_Hf": 0.33}, "Ta": {"effective_coordination_number": 4.81, "oxygen_bond_angstrom": 1.925, "share_of_its_oxygens_on_Si": 0.06, "share_of_its_oxygens_on_Hf": 0.72}}, "Si_O_Si_bridges": 47, "oxygens_on_one_Si": 2, "O_O_bonds": 0}, "structure_from_the_learned_potentials": {"cell_angstrom": [10.5, 10.5, 31.0], "elements": "O Si O O Si Si O O O O O Si O Si O Si O O Si O O O O Si Si O Si O Si O Si O O O Si Si O O Si O O O Si O Si O Si Si Si O O O Si Si O O O Si O O O O O O O Si O O O O O O O O O Hf Hf O O O O O O O O Hf O O O O O O O Hf O O O O O O Hf Hf O O O O Hf O Hf Hf O O O Hf Hf O O O O Hf O O O Hf O Hf O O O Hf Hf Hf O Hf O Hf O Hf Hf Hf Hf O O Hf O O O Ta Mo O O O Ta O O Mo Mo O O O O O O Ta O O Mo O O O Ta O O O", "tags": "100000110010011000101101101111001010101110010001001100001110001000001010212211122222122112221212211112211111122111121221112122222222221111221111111111111111111111111111111111", "positions_angstrom": [[8.384, 9.483, 9.917], [5.124, 1.172, 6.516], [5.323, 3.706, 8.854], [8.865, 1.651, 6.219], [7.66, 2.62, 6.738], [10.136, 1.412, 7.189], [8.077, 1.175, 12.744], [3.985, 0.38, 10.577], [8.237, 4.099, 6.486], [4.528, 6.225, 8.86], [0.282, 8.545, 12.515], [8.641, 9.618, 8.346], [7.549, 8.554, 5.495], [3.316, 1.181, 13.216], [2.924, 2.475, 12.326], [0.167, 6.698, 8.88], [8.772, 8.165, 7.644], [3.753, 8.69, 9.321], [2.932, 10.029, 9.702], [9.89, 0.076, 8.068], [9.921, 4.353, 10.417], [4.891, 0.945, 12.896], [0.75, 8.021, 8.084], [9.775, 7.442, 11.858], [1.104, 9.912, 12.14], [2.434, 0.303, 8.38], [7.276, 8.727, 10.832], [8.211, 7.918, 11.884], [2.328, 3.491, 11.227], [3.348, 4.273, 10.265], [5.025, 7.752, 8.905], [9.002, 6.321, 5.676], [6.128, 1.782, 10.585], [10.246, 2.674, 8.218], [9.459, 1.737, 12.112], [6.013, 2.256, 9.051], [0.096, 0.644, 12.435], [3.163, 4.462, 7.457], [10.317, 2.895, 9.792], [1.456, 4.588, 12.053], [6.324, 9.808, 11.541], [3.552, 1.296, 6.136], [1.809, 5.321, 7.155], [2.43, 10.331, 12.987], [9.44, 5.14, 6.704], [1.423, 5.681, 8.708], [2.34, 0.419, 6.77], [10.338, 4.572, 11.999], [8.935, 7.883, 6.036], [7.305, 10.165, 7.622], [1.61, 9.747, 10.603], [9.78, 3.221, 12.735], [4.047, 4.688, 8.849], [1.264, 8.144, 6.535], [5.156, 1.198, 8.154], [0.493, 4.634, 6.434], [6.273, 7.813, 9.951], [5.369, 0.593, 11.396], [9.318, 1.84, 10.512], [9.471, 5.82, 8.182], [0.996, 1.225, 6.364], [10.416, 8.448, 5.631], [9.8, 5.978, 12.589], [2.024, 6.709, 6.288], [6.22, 2.295, 6.026], [6.49, 9.203, 6.573], [7.465, 2.416, 8.342], [5.609, 8.139, 7.429], [10.274, 7.187, 10.341], [2.268, 9.375, 6.248], [1.339, 2.6, 10.284], [5.518, 10.246, 5.839], [4.371, 5.057, 25.455], [8.766, 5.629, 20.727], [6.855, 10.306, 23.688], [8.33, 3.306, 25.075], [7.677, 6.954, 21.727], [2.572, 2.908, 20.43], [0.29, 7.006, 19.571], [1.605, 3.303, 23.689], [4.373, 8.555, 25.452], [6.852, 3.307, 23.692], [9.578, 3.315, 23.487], [4.373, 1.556, 25.452], [9.508, 4.097, 16.048], [5.74, 5.057, 23.982], [4.33, 10.308, 23.495], [5.971, 5.587, 21.84], [6.245, 1.705, 19.373], [1.605, 6.803, 23.691], [1.931, 1.551, 25.502], [9.625, 1.558, 25.441], [7.786, 6.89, 17.446], [0.492, 5.054, 23.974], [2.909, 8.162, 21.121], [7.185, 8.557, 25.503], [1.93, 5.051, 25.504], [0.42, 1.405, 21.856], [10.154, 6.38, 17.142], [5.961, 1.432, 21.904], [4.591, 6.8, 20.941], [0.495, 8.552, 23.972], [4.327, 6.808, 23.497], [5.832, 8.319, 21.758], [5.87, 6.309, 19.405], [4.772, 3.749, 19.218], [6.751, 10.132, 21.301], [1.63, 7.171, 15.305], [9.857, 3.133, 17.924], [0.495, 1.552, 23.971], [7.186, 1.555, 25.502], [0.606, 1.606, 17.451], [4.269, 8.106, 18.977], [10.041, 10.188, 21.266], [0.578, 3.209, 20.952], [1.931, 8.554, 25.503], [0.661, 5.03, 21.853], [6.854, 6.806, 23.693], [1.608, 10.304, 23.686], [6.423, 3.292, 18.066], [2.868, 0.252, 17.72], [0.827, 9.933, 15.83], [9.624, 5.058, 25.448], [4.623, 2.184, 20.622], [9.625, 8.555, 25.443], [8.331, 6.804, 25.076], [4.325, 3.312, 23.497], [9.578, 6.807, 23.487], [7.183, 5.056, 25.505], [3.076, 3.302, 25.081], [8.332, 10.305, 25.073], [5.742, 1.556, 23.981], [9.581, 10.307, 23.487], [3.078, 10.302, 25.078], [8.27, 8.898, 21.912], [7.554, 0.301, 18.34], [0.903, 10.117, 19.671], [2.802, 4.344, 18.933], [3.077, 6.802, 25.081], [5.743, 8.557, 23.98], [2.884, 9.503, 19.568], [8.398, 0.232, 20.211], [9.61, 2.615, 19.822], [1.34, 6.834, 21.243], [5.475, 7.409, 16.567], [5.196, 2.052, 17.0], [7.939, 7.77, 19.666], [9.064, 6.393, 19.035], [1.38, 6.967, 16.947], [8.311, 4.631, 18.283], [6.601, 4.362, 16.318], [9.4, 9.963, 17.762], [8.151, 5.328, 16.251], [8.26, 9.218, 14.831], [6.216, 9.608, 19.408], [0.623, 10.307, 17.46], [8.124, 0.533, 14.508], [2.726, 3.239, 17.204], [2.961, 5.706, 20.467], [6.698, 1.038, 15.244], [7.62, 6.577, 14.831], [0.407, 8.496, 21.893], [1.67, 8.547, 17.832], [3.459, 1.684, 16.638], [3.905, 0.428, 20.37], [6.839, 9.366, 17.019], [6.732, 8.118, 15.382], [3.18, 1.526, 14.793], [9.409, 1.33, 15.265], [5.701, 8.577, 14.153], [6.101, 7.888, 18.388], [8.051, 2.097, 17.596], [0.767, 4.256, 18.986], [2.65, 5.899, 17.549]]}, "structure_after_r2SCAN": {"cell_angstrom": [10.5, 10.5, 31.0], "elements": "O Si O O Si Si O O O O O Si O Si O Si O O Si O O O O Si Si O Si O Si O Si O O O Si Si O O Si O O O Si O Si O Si Si Si O O O Si Si O O O Si O O O O O O O Si O O O O O O O O O Hf Hf O O O O O O O O Hf O O O O O O O Hf O O O O O O Hf Hf O O O O Hf O Hf Hf O O O Hf Hf O O O O Hf O O O Hf O Hf O O O Hf Hf Hf O Hf O Hf O Hf Hf Hf Hf O O Hf O O O Ta Mo O O O Ta O O Mo Mo O O O O O O Ta O O Mo O O O Ta O O O", "tags": "100000110010011000101101101111001010101110010001001100001110001000001010212211122222122112221212211112211111122111121221112122222222221111221111111111111111111111111111111111", "positions_angstrom": [[8.362, 9.504, 9.916], [5.124, 1.172, 6.516], [5.323, 3.706, 8.854], [8.865, 1.651, 6.219], [7.66, 2.62, 6.738], [10.136, 1.412, 7.189], [8.039, 1.271, 12.817], [3.967, 0.396, 10.586], [8.237, 4.099, 6.486], [4.528, 6.225, 8.86], [0.284, 8.553, 12.51], [8.641, 9.618, 8.346], [7.549, 8.554, 5.495], [3.265, 1.237, 13.307], [2.87, 2.514, 12.385], [0.167, 6.698, 8.88], [8.772, 8.165, 7.644], [3.753, 8.69, 9.321], [2.93, 10.029, 9.708], [9.89, 0.076, 8.068], [9.903, 4.357, 10.406], [4.836, 0.982, 12.926], [0.75, 8.021, 8.084], [9.764, 7.462, 11.852], [1.092, 9.938, 12.159], [2.434, 0.303, 8.38], [7.258, 8.762, 10.847], [8.202, 7.947, 11.887], [2.308, 3.502, 11.238], [3.347, 4.247, 10.26], [5.025, 7.752, 8.905], [9.002, 6.321, 5.676], [6.097, 1.795, 10.593], [10.246, 2.674, 8.218], [9.433, 1.751, 12.143], [6.013, 2.256, 9.051], [0.062, 0.652, 12.43], [3.163, 4.462, 7.457], [10.296, 2.888, 9.801], [1.444, 4.642, 12.014], [6.306, 9.841, 11.568], [3.552, 1.296, 6.136], [1.809, 5.321, 7.155], [2.388, 10.38, 13.047], [9.44, 5.14, 6.704], [1.423, 5.681, 8.708], [2.34, 0.419, 6.77], [10.325, 4.598, 11.984], [8.935, 7.883, 6.036], [7.305, 10.165, 7.622], [1.62, 9.762, 10.628], [9.803, 3.24, 12.732], [4.047, 4.688, 8.849], [1.264, 8.144, 6.535], [5.156, 1.198, 8.154], [0.493, 4.634, 6.434], [6.257, 7.842, 9.965], [5.333, 0.618, 11.426], [9.285, 1.855, 10.536], [9.471, 5.82, 8.182], [0.996, 1.225, 6.364], [10.416, 8.448, 5.631], [9.779, 5.998, 12.579], [2.024, 6.709, 6.288], [6.22, 2.295, 6.026], [6.49, 9.203, 6.573], [7.465, 2.416, 8.342], [5.609, 8.139, 7.429], [10.26, 7.198, 10.332], [2.268, 9.375, 6.248], [1.319, 2.602, 10.301], [5.518, 10.246, 5.839], [3.936, 5.182, 25.825], [8.285, 5.752, 21.064], [6.42, 10.431, 24.058], [7.895, 3.432, 25.445], [7.226, 7.106, 22.061], [2.172, 3.096, 20.695], [-0.127, 7.093, 19.845], [1.171, 3.428, 24.059], [3.938, 8.68, 25.822], [6.418, 3.433, 24.062], [9.143, 3.44, 23.857], [3.939, 1.681, 25.822], [8.956, 4.371, 16.364], [5.306, 5.182, 24.352], [3.896, 10.434, 23.865], [5.523, 5.612, 22.243], [5.882, 1.948, 19.716], [1.171, 6.928, 24.061], [1.496, 1.676, 25.872], [9.19, 1.684, 25.811], [7.168, 7.047, 17.917], [0.057, 5.179, 24.344], [2.513, 8.305, 21.267], [6.75, 8.683, 25.873], [1.495, 5.176, 25.874], [0.003, 1.572, 22.204], [9.556, 6.617, 17.465], [5.463, 1.544, 22.247], [4.12, 6.858, 21.598], [0.06, 8.678, 24.342], [3.892, 6.934, 23.867], [5.373, 8.459, 22.192], [5.292, 6.881, 20.005], [4.38, 3.954, 19.446], [6.336, 10.251, 21.758], [1.065, 7.344, 15.651], [9.375, 3.349, 18.211], [0.061, 1.678, 24.341], [6.751, 1.681, 25.872], [0.126, 1.861, 17.634], [3.707, 8.621, 18.722], [9.662, 10.339, 21.622], [0.171, 3.344, 21.227], [1.496, 8.68, 25.873], [0.246, 5.16, 22.168], [6.42, 6.931, 24.063], [1.173, 10.429, 24.056], [5.974, 3.42, 18.256], [2.307, 0.483, 17.87], [0.211, 10.14, 16.07], [9.189, 5.184, 25.818], [4.233, 2.364, 20.9], [9.191, 8.68, 25.813], [7.896, 6.93, 25.446], [3.891, 3.437, 23.867], [9.143, 6.933, 23.857], [6.749, 5.181, 25.875], [2.641, 3.428, 25.451], [7.897, 10.43, 25.443], [5.308, 1.681, 24.351], [9.146, 10.432, 23.857], [2.643, 10.428, 25.448], [7.832, 8.992, 22.361], [7.149, 0.51, 18.801], [0.458, 10.351, 19.999], [2.393, 4.506, 19.178], [2.643, 6.928, 25.451], [5.309, 8.682, 24.35], [2.406, 9.712, 19.788], [7.961, 0.405, 20.691], [9.196, 2.739, 20.096], [0.891, 6.961, 21.504], [5.071, 7.724, 16.729], [4.816, 1.988, 17.298], [7.633, 8.001, 20.093], [8.558, 6.576, 19.394], [0.807, 7.172, 17.292], [7.8, 4.788, 18.609], [6.054, 4.655, 16.628], [8.96, 10.204, 18.157], [7.622, 5.619, 16.589], [7.671, 9.849, 15.243], [5.789, 9.784, 19.852], [0.146, 10.563, 17.697], [7.785, 1.11, 14.67], [2.448, 3.403, 17.396], [2.55, 5.837, 20.776], [6.453, 2.044, 15.122], [7.317, 7.003, 15.22], [0.019, 8.623, 22.231], [1.083, 8.778, 18.108], [3.085, 1.814, 16.787], [3.458, 0.664, 20.513], [6.366, 9.669, 17.416], [6.32, 8.522, 15.658], [3.093, 1.601, 14.888], [9.162, 1.801, 15.348], [5.326, 8.905, 14.373], [5.502, 8.223, 18.656], [7.616, 2.225, 17.845], [0.37, 4.366, 19.236], [2.097, 6.121, 17.889]]}, "run_times": ["melt and quench of 2 cells with the learned potential PET-MAD, 64 runs (174 atoms): 3,138 to 5,772 s each on 4 vCPUs (AMD EPYC, Intel Xeon).", "r²SCAN relaxation, 128 runs (174 atoms): 139 to 947 s each on 16 vCPUs (AMD EPYC, Intel Xeon).", "HSE06 single point, 4 runs (174 atoms): 534 to 1,585 s each on 16 vCPUs (AMD EPYC, Intel Xeon)."]}